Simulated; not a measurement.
{"formula": "BN", "space_group": "P6_3/mmc", "property": "point defect", "of": {"defect": "interstitial Mo"}, "method": {"name": "HSE06 supercell at one k-point, with the atoms relaxed from where r²SCAN+rVV10 left them after a search in PBEsol, and corrected for its size", "program": "VASP 6.6.1, with our DFT code for the band gap and the permittivities, and pydefect 0.10.1 for the correction", "known_error": "Twelve levels of V to Ni in five semiconductors, none an oxide or halide, lay 0.2 eV too near the valence band on average and up to 0.75; those tests had no relaxation in the hybrid and no 4d or 5d guest. This method failed a later check on impurities of many sorts, though it would have passed without the cases in Ge. It missed 11 of 52 measured levels, and we allowed at most a fifth. With each missed one put at a band edge, it was off by 17% of the gap on average, and a guess of mid-gap by 24%. That leaves out 54 more, which it hadn't settled or hadn't been run for. Of the 33 in hosts other than Ge it missed 2, and was off by 9%, against that guess's 24%."}, "notes": ["Charges from +4 to −2 were calculated, in a supercell of 96 atoms whose images lie 9.9 Å apart. There, at one mean-value k-point, away from Γ, VASP relaxed 18 defect structures with PBEsol, and then, with r²SCAN+rVV10, the best at each charge that the defect held. A relaxation stops, often at its first step in the second functional, once it is predicted to gain under 4 meV more in the first or 8 meV in the second, and that gain is counted. One that runs out of steps may have up to 50 meV left. The size correction (after Kumagai and Oba) uses a static permittivity of 3.2 to 6.3 by axis.", "Each charge's spin was chosen at a k-point that splits degenerate levels, and in PBEsol unless another came close there, so a higher one may be the true one. Only its likeliest places were calculated, so a lower one may have been missed. Only the nearest neighbours are listed, so longer bonds may be left out.", "The remaining notes are on the crystal's structure and ground state.", "The gap in r²SCAN+rVV10 is typically 20 to 30% too narrow, by our tests."], "caution": "Some of these results are doubtful; see the notes after them.", "values": {"stable_charges": null, "transition_levels": null}, "structure": {"cell": {"a": 2.501, "c": 6.526}, "sites": [["B", "2c", "1/3", "2/3", 0.25], ["N", "2d", "1/3", "2/3", 0.75]], "relaxed_in": "r²SCAN+rVV10", "starting_structure": "a measured one from the Crystallography Open Database"}, "ground_state": {"method": "r²SCAN+rVV10", "program": "our DFT code", "energy_above_hull_meV_per_atom": 0, "magnetic_order": "none"}, "notes_on_the_results": {"notes": ["The defect's levels aren't settled, since at a charge of −2 the whole cell rearranged. Started from the same rearrangement, the perfect supercell gains nothing that matters in PBEsol, so the rearrangement is the defect's own, and reaches too far for this cell. The study goes on without counting those runs of the defect, so none of the numbers below is settled. That leaves no calculated state at a charge of −2, though one there may be stable. It may lie far lower, so any formation energy below may be far too high, and any charge beyond those that were calculated is a guess.", "VASP then relaxed the perfect cell and eight of the defect's structures in HSE06, on the same lattice but without dispersion forces. The perfect cell's atoms hardly moved. The valence-band top is the perfect cell's highest level, moved by r²SCAN's step from its k-point to the true top, and the gap of 5.5 eV is HSE06's by our DFT code.", "As the Fermi level rises through the gap, the defect's charge goes from +2 to +1, then 0. (+2/+1) lies 1.09 eV above the valence-band top and 4.43 eV below the conduction-band bottom. (+1/0) lies 2.75 eV above the valence-band top and 2.77 eV below the conduction-band bottom.", "Counting from the valence-band top, the study from r²SCAN+rVV10's energies, in the same gap, has (+2/+1) at 1.15 eV; (+1/0) at 2.72 eV.", "At a charge of +2, with two unpaired electrons and 91% of the atoms' spin on one Mo, it has 6 N at 2.26 to 2.29 Å and 6 B at 2.36 to 2.42 Å. At a charge of +1, with one unpaired electron and 91% of the atoms' spin on one Mo, it has 6 N at 2.27 Å and 6 B at 2.32 Å. At a charge of 0, it has 6 B at 2.29 Å and 6 N at 2.30 Å.", "The defect's own relaxation in HSE06 gained 0.03 eV at +4, 0.04 eV at +3, 0.04 eV at +2, 0.01 eV at +1, 0.06 eV at 0 and 0.10 eV at −1.", "At a charge of +1 the defect can capture an electron from the conduction-band bottom, which frees 2.77 eV. Its luminescence isn't settled, since its levels aren't, so these numbers are only for information. The atoms then move, by 0.5 amu^½ Å in mass-weighted distance, and give 0.30 eV to phonons, so the emission peaks at 2.46 eV. Of that relaxation, 0.13 eV is the correction for the cell's size, mostly for the ions' polarisation beyond it. The motion and its forces are only those within the cell. By the forces that set off that motion, the phonons' mean energy is 131 meV, and so the Huang–Rhys factor is 2.3. That makes the band 0.47 eV wide at half its height in the cold, and 0.47 eV at 300 K. The two states' parabolas cross 5.0 eV up, which is the classical barrier to capture without light. Any error in HSE06's gap passes into these energies.", "At a charge of −2 at least one starting structure didn't settle, or rearranged the whole cell, and is left out. Where Mo has a partly filled d or f shell, its levels are less sure, since its starting structures and spins come from semilocal functionals, and a hybrid too can misplace such a shell.", "These further numbers aren't settled. A state at a charge of −2 isn't counted, since the whole cell rearranged before the hybrid's own relaxation. If it is counted, then by HSE06's own states, at +4, +3, +2, +1, 0, −1 and −2, the uncounted state at a charge of −2 misses being stable by 0.73 eV.", "No functional gave this defect settled charges or levels, so there are none to compare. The defect wasn't calculated in DD-RSH-CAM.", "Across a series of dopants between the atoms in this crystal, r²SCAN+rVV10, HSE06 and DD-RSH-CAM agree on the trend of the levels that all three give as values. Among 7 dopants, 41 pairs of those levels have the same charges and lie at least 5% of the gap apart in some functional, and all three put 41 of these pairs in the same order. That leaves out any level that one of them doesn't settle, on which they may agree less. On whether a dopant can turn positive, negative, both or neither anywhere in the gap, they agree for 7 of the 7 whose stable charges all three give."]}, "run_times": {"this_property": ["Our DFT code, r²SCAN single point, 2 runs (4 atoms): 3 s (324 k-points) and 7 s (1,350 k-points) on 4 vCPUs.", "Our DFT code, r²SCAN single point with band energies, 4 runs (4 atoms): from 2 s (720 k-points, bands at 4 k-points) to 4 s (324 k-points, bands at 140 k-points) on 4 vCPUs, summing to 12 s.", "Our DFT code, HSE06 single point with band energies (4 atoms, 192 k-points, bands at 6 k-points): 12 s on 16 vCPUs (AMD EPYC).", "Our DFT code, r²SCAN DFPT Γ-point phonons, permittivity and Born charges with their ground state (4 atoms, 324 k-points, further k-points of its own for the field's response): 8 s on 4 vCPUs (Intel Xeon 6975P-C).", "pydefect, finite-size charge corrections, 32 runs: 2 to 4 s each on 4 vCPUs (AMD EPYC), summing to 93 s.", "Its runs, timed or not, include those on the perfect crystal, and the semilocal search for the defect's structures."]}}